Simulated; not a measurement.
{"formula": "ZnCr2O4", "space_group": "Fd-3m", "property": "the gap and the moments in a hybrid functional", "method": {"name": "a hybrid functional, starting from the crystal as relaxed in r²SCAN+U (U = 1 eV on Cr)", "program": "dft", "settings": {"hybrid": "B3LYP"}, "run_in": "B3LYP", "as_run": ["The DFT code calculated the crystal as relaxed in r²SCAN+U, with no atom moved and in its magnetic order, in B3LYP, which has 20% exact exchange at every range, with parameters fitted to molecules."], "in_general": "Bands and any moments are made self-consistent in the hybrid from the ground state's magnetic order, with atoms held and without spin–orbit coupling. The less a crystal screens, the more exact exchange it needs. In our tests against 125 nonmagnetic solids' measured gaps, HSE06 was mostly nearer where PBE0 gave under 5 eV, which averaged 0.5 too wide. PBE0 was nearer above. Beyond 6.5 eV both fell short. The DFT code gives the levels and the moments, and our own scripts find the band edges among them."}, "notes": ["The DFT code calculated the crystal as relaxed in r²SCAN+U, with no atom moved and in its magnetic order, in B3LYP, which has 20% exact exchange at every range, with parameters fitted to molecules."], "structure": {"origin_choice": 2, "cell": {"a": 8.33}, "sites": [["Zn", "8a", 0.125, 0.125, 0.125], ["Cr", "16d", 0.5, 0.5, 0.5], ["O", "32e", 0.2611, 0.2611, 0.2611]], "relaxed_in": "r²SCAN+U (U = 1 eV on Cr)", "starting_structure": "a measured one from the Crystallography Open Database"}, "values": {"band_gap_by_B3LYP_in_eV": 4.73}, "notes_on_the_results": {"notes": ["Band gap (B3LYP): 4.73 eV, direct. That is in the zone of the magnetic cell, which is twice as large as the crystal's primitive cell and folds its bands. r²SCAN+U's own gap is 3.09 eV, and direct.", "Moments in B3LYP: Cr 2.44 (2.43 before) μB, with a net moment of 0.00 μB per formula unit."]}, "run_times": {"this_calculation": ["B3LYP single point (28 atoms, 32 k-points, spin-polarised): 2.5 min on 16 vCPUs (Intel Xeon)."]}}